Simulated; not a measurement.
{"formula": "ThPu2C2", "space_group": "R-3m", "property": "orbital make-up of the electronic states", "method": {"name": "r²SCAN, with Löwdin's projections of the states", "program": "our DFT code", "known_error": "In our tests on 61 crystals, our DFT code and VASP agreed within 0.05 eV on a centre and 1 point on a share nine times in ten, but another choice of orbitals often changes a share by 10 to 60% of itself, and typically moves a centre by 0.1 eV, or by 0.3 for an early metal's d and 0.7 for a metal's p."}, "notes": ["Our DFT code projects the states on free atoms' orbitals, made orthogonal by Löwdin's method, and our own script averages over energy, so counts and shares are approximate.", "A shell's centre is the mean energy of the middle 80% of its filled states, over all its element's atoms, and its marks are the means around their 10% and 90% points. Its count includes its share of the bonds, so a formally empty shell has one too.", "Energies are from the Fermi level, and states are counted down to −12 eV, or −17 for Th 6d, Pu 6d and C 2p. A shell may have gaps between its marks, so its centre is a mean and needn't be a level. Weight in a distant band can pull a mark far out, and the centre too.", "In reality the 5f states of Pu are much changed by spin–orbit coupling and by correlation, which are left out, so their figures are only a rough guide.", "Densities of states are of both spins, and are converged to about 5%, except beside narrow peaks and in dips. Those at the Fermi level are averaged over about 0.1 eV, so beside a steep edge they take in its tail.", "The rest of the states lies in shells that aren't named, such as most elements' outer s, or in no orbital, as between the atoms. Most metals' empty p shells aren't projected on, so their neighbours' counts and shares take in part of that weight.", "The d shells of Th and Pu are wide enough to take in part of the neighbours' states, so their weight in the filled states and at the Fermi level can be too high.", "The f shell of Th is empty in the free atom, so its count is mixed in from other states, and its weight in the filled states and at the Fermi level depends much on the projection.", "These states are calculated without spin–orbit coupling, which would split Th 5f and Th 6d.", "The remaining notes are on the crystal's structure and ground state.", "A partly filled 5f shell has several states in r²SCAN, and a calculation can end in one that is up to 0.1 eV per atom above the lowest, with another gap and another ranking of the magnetic orders. In our tests, r²SCAN's volumes for metals with moments on plutonium ran from 6% too small to 10% too large.", "The ground state's moments on plutonium are the spins alone, without the orbital moments that spin–orbit coupling brings. The real moments on plutonium, and their order, may be quite different, and in many such metals they vanish.", "DFT can miss strong correlation in the 5f bands of plutonium, so the real states at the Fermi level may be quite different."], "caution": "The crystal's structure or ground state is in some doubt; see the notes after the results.", "structure": {"cell": {"a": 3.608, "c": 28.944}, "sites": [["Th", "3a", 0, 0, 0], ["Pu", "6c", 0, 0, 0.2318], ["C", "6c", 0, 0, 0.3921]], "relaxed_in": "r²SCAN", "starting_structure": "a calculated one from the Open Quantum Materials Database"}, "values": {"filled_shells": {"Th 6d": {"electrons_per_atom": 2.3, "centre_eV": null, "lower_mark_eV": null, "upper_mark_eV": -0.5}, "Th 5f": {"electrons_per_atom": 0.5, "centre_eV": -1.93, "lower_mark_eV": -6.2, "upper_mark_eV": -0.5}, "Pu 6d": {"electrons_per_atom": 2.1, "centre_eV": null, "lower_mark_eV": null, "upper_mark_eV": -0.6}, "Pu 5f": {"electrons_per_atom": 5.2, "centre_eV": -1.26, "lower_mark_eV": -2.2, "upper_mark_eV": -0.4}, "C 2p": {"electrons_per_atom": 3.0, "centre_eV": -2.17, "lower_mark_eV": -3.5, "upper_mark_eV": -0.9}}, "states_at_the_fermi_level_per_eV_per_atom": 1.34, "mean_states_per_eV_per_atom_in_ranges_from_the_fermi_level": {"−1.5 to 0 eV": 1.51, "−0.3 to 0 eV": 0.93, "0 to 0.3 eV": 1.32, "0 to 1.5 eV": 1.09}, "shares_at_the_fermi_level_percent": {"Pu 5f": 65, "Th 6d": 13, "Pu 6d": 12, "C 2p": 4, "Th 5f": 3, "the rest": 3}, "states_at_the_fermi_level_per_eV_per_atom_of_its_element": {"Th 6d": 0.85, "Th 5f": 0.21, "Pu 6d": 0.4, "Pu 5f": 2.19, "C 2p": 0.14}}, "ground_state": {"method": "r²SCAN", "program": "our DFT code", "energy_above_hull_meV_per_atom": 10, "magnetic_order": "antiferromagnetic"}, "notes_on_the_results": {"notes": ["Part of Th 6d lies far down, among the s bands, which pull its lower mark down to −8.5 eV, and can pull its centre too, which comes out at −2.60 eV, so neither is given as a value.", "Part of Pu 6d lies far down, among the s bands, which pull its lower mark down to −8.1 eV, and can pull its centre too, which comes out at −2.46 eV, so neither is given as a value.", "Within 1.5 eV of the Fermi level the density of states, per eV and atom and averaged over about 0.1 eV, is highest (3.14) at −1.25 eV. It stays above half of that from −1.83 to −0.68 eV, which reaches beyond those 1.5 eV. Within 1.5 eV of the Fermi level it is lowest (0.47) at +0.95 eV.", "The remaining notes are on the crystal's structure and ground state.", "The crystal's relaxation moved far from the starting structure.", "Only some starts reach its moments, and DFT often gives such a metal moments that the real one lacks, so this one's may not be real.", "Spin–orbit coupling takes the ground state's density of states at the Fermi level from 1.34 to 1.67 per eV per atom. So large a change may come from a sharp peak, and is then unreliable."]}, "run_times": {"this_property": ["Our DFT code, r²SCAN single point with density of states (10 atoms, 11×11×11 k-mesh, 21×21×21 k-mesh for the density of states, spin-polarised): 7.2 min on 16 vCPUs (Intel Xeon)."]}}